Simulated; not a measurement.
{"formula": "BS", "space_group": "R-3m", "property": "spin–orbit splittings at the band edges", "method": {"name": "r²SCAN with spin–orbit coupling", "program": "dft", "known_error": "In our tests on 11 semiconductors with no atom heavier than tellurium, r²SCAN's split-off energies were typically 5% under the measured ones (in Carrier and Wei, arXiv:cond-mat/0403409), while its gaps are usually too narrow, and its spin splittings have had only one test against measurement (Sakano et al., arXiv:1205.3005)."}, "notes": ["The bands, and so the gap, were made self-consistent with spin–orbit coupling, with no atom moved.", "The crystal has an inversion, which with time reversal keeps every level twofold, so no band's spins are split.", "Coordinates of k are in the reciprocal axes of the conventional cell.", "The remaining notes are on the crystal's structure and ground state.", "The gap in r²SCAN+rVV10 is typically 20 to 30% too narrow, by our tests."], "values": {"r²SCAN_gap_without_the_coupling_eV": 2.26, "r²SCAN_gap_with_the_coupling_eV": 2.26, "valence_top_at": "zone-boundary point k = (0, 0, 1.5)", "conduction_bottom_at": "near k = (0, 0.33, 0.42)", "valence_spin_splitting_meV": 0, "valence_spin_splitting_coefficient_α_eV_Å": 0, "conduction_spin_splitting_meV": 0, "conduction_spin_splitting_coefficient_α_eV_Å": 0}, "measured": ["Measured: band gap 3.1 eV (rhombohedral layered r-BS, powder, 300 K, UV-visible absorption spectroscopy).", "Measured: optical gap 3.1 eV (rhombohedral (r-BS), powder, absorption onset at 400 nm, p-type, UV-vis absorption)."], "structure": {"cell": {"a": 3.05, "c": 20.446}, "sites": [["B", "6c", 0, 0, 0.0415], ["S", "6c", 0, 0, 0.251]], "relaxed_in": "r²SCAN+rVV10", "starting_structure": "a calculated one from the Open Quantum Materials Database"}, "ground_state": {"method": "r²SCAN+rVV10", "program": "dft", "energy_above_hull_meV_per_atom": 0, "magnetic_order": "none"}, "notes_on_the_results": {"notes": ["Without the coupling, neither edge is a threefold level that lies clear of the other bands, so no split-off energy is given.", "The remaining notes are on the crystal's structure and ground state.", "The crystal's relaxation began in space group C2/m with 4 atoms in the primitive cell, and ended within 0.03 Å of the higher symmetry of space group R-3m."]}, "run_times": {"this_property": ["r²SCAN single point, 2 runs (4 atoms): 4 s (200 k-points) and 5 s (722 k-points) on 4 vCPUs (AMD EPYC).", "r²SCAN single point with band energies, 2 runs (4 atoms, 200 k-points): 4 s (bands at 105 k-points) and 5 s (bands at 34 k-points) on 4 vCPUs (AMD EPYC).", "r²SCAN+SOC single point with band energies (4 atoms, 200 k-points, with a search for the band edges over many further k-points): 8 s on 4 vCPUs (AMD EPYC).", "Together these used 1.7 vCPU-minutes."]}}